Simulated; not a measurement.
{"formula": "AgCrGeSe3", "space_group": "Cmcm", "property": "band gap", "method": {"name": "HSE06, without phonons or spin–orbit coupling", "program": "dft", "known_error": "In our tests on 44 magnetic insulators of 3d metals, HSE06 missed the measured gap, mostly an edge of absorption, by 0.7 eV on average, and was usually too wide."}, "notes": ["HSE06's band edges were sought on its k-mesh, at points where the ground state's bands lie at or near their edges, and where its own levels pointed to a narrower gap. So a place that symmetry doesn't fix is usually taken from those bands, and is only rough.", "HSE06 can open a false gap in a magnetic chalcogenide, pnictide or intermetallic compound of V, Cr, Fe, Co or Ni that is really a metal, or make a real gap far too wide: in one of our tests three times the measured one.", "Coordinates of k are in the reciprocal axes of the conventional cell.", "The remaining notes are on the crystal's structure and ground state.", "r²SCAN can choose the wrong magnetic order, or give one to a crystal that really has none."], "values": {"band_gap_eV": 1.32, "gap_type": "indirect", "valence_top_at": "near k = (0.18, 1, 0)", "conduction_bottom_at": "near k = (0.33, 1, 0)", "least_direct_gap_eV": 1.57, "least_direct_gap_at": "near k = (0, 0.76, 0.43)"}, "structure": {"cell": {"a": 3.688, "b": 14.066, "c": 10.163}, "sites": [["Ag", "4c", 0, 0.3165, 0.25], ["Cr", "4a", 0, 0, 0], ["Ge", "4c", 0, 0.666, 0.25], ["Se", "4c", 0, 0.0408, 0.25], ["Se", "8f", 0, 0.3772, 0.0157]], "relaxed_in": "r²SCAN", "starting_structure": "a calculated one from the Open Quantum Materials Database"}, "ground_state": {"method": "r²SCAN", "program": "dft", "energy_above_hull_meV_per_atom": 75, "band_gap_eV": 0.82, "magnetic_order": "antiferromagnetic"}, "notes_on_the_results": {"notes": ["At their nearest, the two edges' k-points lie 0.26 Å⁻¹ apart."]}, "run_times": {"this_property": ["HSE06 single point with band energies (12 atoms, 24 k-points, bands at 11 k-points, spin-polarised): 46 s on 16 vCPUs (AMD EPYC).", "PBEsol+U single point (12 atoms, 10 k-points, spin-polarised): 9 s on 4 vCPUs (AMD EPYC).", "HSE06 single point (12 atoms, 24 k-points, spin-polarised): 38 s on 16 vCPUs (AMD EPYC).", "Together these used 23 vCPU-minutes."]}}